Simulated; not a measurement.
{"formula": "Ti2SnS", "space_group": "R3m", "property": "plasma frequency and Fermi velocity", "method": {"name": "r²SCAN", "program": "The DFT code and BoltzTraP2 26.3.1", "known_error": "In our tests on 28 metals, its plasma frequencies missed the measured ones by 13% in the median and were mostly too high, most of all in the magnets Fe and FeSn, at 1.7 and 2.6 times the measured."}, "notes": ["BoltzTraP2 interpolated the bands from 165 irreducible k-points. The sums over the Fermi surface are at 300 K, without spin–orbit coupling. The plasma frequency is Drude's, unscreened. All electrons are taken to have one mean free path λ, which isn't calculated. Correlations that make electrons heavier are left out.", "These are the figures of the magnetic order that is given, and can change much with that order."], "caution": "The crystal's structure or ground state is in some doubt; see the notes after the results.", "structure": {"cell": {"a": 3.456, "c": 20.465}, "sites": [["Ti", "3a", 0, 0, 0], ["Ti", "3a", 0, 0, 0.2063], ["Sn", "3a", 0, 0, 0.435], ["S", "3a", 0, 0, 0.6038]], "relaxed_in": "r²SCAN", "starting_structure": "a calculated one from the Alexandria database"}, "values": {"plasma_frequency_eV": 3.48, "rms_fermi_velocity_1e5_m_per_s": 3.86, "resistivity_times_mean_free_path_1e-16_ohm_m2": 17.2, "lowest_plasma_frequency_eV": 2.94, "highest_plasma_frequency_eV": 3.72, "resistivity_times_mean_free_path_along_best_axis_1e-16_ohm_m2": 14.6, "resistivity_times_mean_free_path_along_worst_axis_1e-16_ohm_m2": 27.2}, "ground_state": {"method": "r²SCAN", "program": "dft", "energy_above_hull_meV_per_atom": 109, "magnetic_order": "antiferromagnetic", "kind_of_order_is_decided_in_this_method": false}, "notes_on_the_results": {"notes": ["The plasma frequency is 3.72 eV in the ab plane and 2.94 along c, with a root mean square of 3.48. On their own k-mesh, these sums have 0.55 states per eV and atom at the Fermi level.", "The resistivity times λ is 14.6 × 10⁻¹⁶ Ω m² in the ab plane and 27.2 along c, with a harmonic mean of 17.2.", "The remaining notes are on the crystal's structure and ground state.", "The magnetic order is undecided, since the lowest states are too close to rank with confidence. Only some starts reach its moments, and DFT often gives such a metal moments that the real one lacks, so this one's may not be real."]}, "run_times": {"this_property": ["r²SCAN single point with band energies, 3 runs (8 atoms, 1,600 k-points, spin-polarised): from 19 s (bands at 72 k-points) to 43 s (bands at 320 k-points) on 16 vCPUs (AMD EPYC), summing to 91 s.", "BoltzTraP2, band interpolation and Boltzmann transport, 2 runs (8 atoms): 5 s (14 bands, 72 irreducible k-points) and 6 s (16 bands, 165 irreducible k-points) on 4 vCPUs (AMD EPYC).", "Together these used 25 vCPU-minutes."]}}